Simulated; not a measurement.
{"formula": "Pt6GaAl", "space_group": "P4/mmm", "property": "relaxed structure and formation energy", "method": {"name": "r²SCAN", "program": "our DFT code", "known_error": "On alloys and other crystals with few anions or none in our tests, it missed measured formation enthalpies by 0.05 eV per atom and volumes by 1.5% on average. Its competing phases and elements may have used any of our builds. Put on one zero, their energies agreed within 0.13 meV per atom in nine of ten, but about one magnetic run in fifty ended in another state."}, "notes": ["A learned potential took the relaxation's first steps, and DFT finished it. No distortion of lower symmetry was looked for, except any that an order of spins or orbitals brings, so the crystal may be unstable against one.", "The values with spin–orbit coupling rest on a further run, with no atom moved. All the others leave it out. In our tests on six compounds, our DFT code and VASP differed by 0.01 eV per atom on average in the coupling's effect on the formation energy.", "The hull is built from a list of measured and predicted phases of these elements, in the same method. Most of those were relaxed by a learned potential and then loosely by DFT, which in a few left the potential's cell as it was.", "In our tests the cohesive energies of 22 transition metals missed by 0.4 eV per atom on average, and a compound carries its elements' errors in proportion.", "The states at the Fermi level are averaged over about 0.1 eV.", "A label such as Pt1 counts that element's sites, in the structure's order.", "The formation energy is relative to fcc Pt, α-Ga and fcc Al.", "Our list of phases has no other structure of this formula, so none was compared."], "values": {"formation_energy_eV_per_atom": -0.593, "energy_above_hull_meV_per_atom": 15, "cohesive_energy_eV_per_atom": 5.66, "band_gap_eV": 0.0, "states_at_fermi_level_per_eV_per_atom": 0.68, "unenhanced_sommerfeld_coefficient_mJ_per_K2_per_mol_of_atoms": 1.6, "density_g_per_cm3": 17.75, "volume_Å3_per_atom": 14.82, "magnetic_order": "none", "formation_energy_with_spin_orbit_eV_per_atom": -0.568, "band_gap_with_spin_orbit_eV": 0.0, "states_at_fermi_level_with_spin_orbit_per_eV_per_atom": 0.66, "dimensions_of_bonding": 3, "is_polar": false, "nearest_neighbours_Å": {"Pt–Al": 2.74, "Pt–Pt": 2.74, "Pt–Ga": 2.76}, "neighbours": {"Pt1": "4 Ga at 2.76 Å and 8 Pt at 2.77 Å [cuboctahedron]", "Pt2": "8 Pt at 2.74 Å and 4 Al at 2.76 Å [cuboctahedron]", "Pt3": "8 Pt (2 at 2.74, 4 at 2.76 and 2 at 2.77 Å), 2 Al at 2.74 Å and 2 Ga at 2.77 Å [cuboctahedron]", "Ga": "12 Pt (4 at 2.76 and 8 at 2.77 Å) [cuboctahedron]", "Al": "12 Pt (8 at 2.74 and 4 at 2.76 Å) [cuboctahedron]"}, "shortest_distances_of_other_pairs_Å": {"Ga–Ga": 3.9, "Ga–Al": 3.9, "Al–Al": 3.9}, "lowest_mixture_of_other_formulas": [{"formula": "Pt3Al", "space_group": "P4/mbm", "share_of_atoms": 0.5, "formation_energy_eV_per_atom": -0.736, "structure_is_from": "the Materials Project"}, {"formula": "Pt3Ga", "space_group": "P4/mbm", "share_of_atoms": 0.5, "formation_energy_eV_per_atom": -0.48, "structure_is_from": "the Materials Project"}], "energy_above_that_mixture_meV_per_atom": 15}, "structure": {"cell": {"a": 3.899, "c": 7.798}, "sites": [["Pt", "1a", 0, 0, 0], ["Pt", "1b", 0, 0, 0.5], ["Pt", "4i", 0, 0.5, 0.2531], ["Ga", "1c", 0.5, 0.5, 0], ["Al", "1d", 0.5, 0.5, 0.5]], "relaxed_in": "r²SCAN", "before_relaxation": {"source": "a calculated one from the Alexandria database", "space_group": "P4/mmm", "cell": {"a": 3.933, "c": 7.87}, "sites": [["Pt", "1a", 0, 0, 0], ["Pt", "1b", 0, 0, 0.5], ["Pt", "4i", 0, 0.5, 0.2536], ["Ga", "1c", 0.5, 0.5, 0], ["Al", "1d", 0.5, 0.5, 0.5]]}}, "notes_on_the_results": {"notes": ["The relaxed crystal is itself among the listed phases, one built by analogy with a form of Ni₆GaAl.", "No lower state came from starting with parallel or opposed spins."]}, "run_times": {"relaxation_and_ground_state": ["The learned potential PET-MAD, first guess at the structure, which DFT may not use (8 atoms): 9 s on 4 vCPUs (Intel Xeon).", "Our DFT code, r²SCAN single point, 11 runs (8 atoms): from 7 s (294 k-points, light settings) to 15 s (294 k-points, spin-polarised, light settings) on 4 vCPUs (AMD EPYC), summing to 2.2 min.", "Our DFT code, r²SCAN relaxation (8 atoms, 300 k-points, 6 steps): 16 s on 4 vCPUs (AMD EPYC).", "Our DFT code, r²SCAN relaxation (8 atoms, 810 k-points, 4 steps): 11 s on 16 vCPUs (AMD EPYC).", "Our DFT code, r²SCAN single point with band energies (8 atoms, 384 k-points, bands at 175 k-points): 17 s on 4 vCPUs (AMD EPYC).", "Our DFT code, r²SCAN single point with density of states (8 atoms, 144 k-points, 1,152-point k-mesh for the density of states): 11 s on 4 vCPUs (AMD EPYC).", "Our DFT code, r²SCAN+SOC single point with density of states (8 atoms, 144 k-points, 1,152-point k-mesh for the density of states): 14 s on 16 vCPUs (AMD EPYC).", "Together these used 19 vCPU-minutes."]}}